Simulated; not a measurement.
{"formula": "BaAt2·2H2O", "space_group": "C2/c", "property": "refractive index and optical absorption", "method": {"name": "r²SCAN by independent particles, moved to HSE06's gap, without excitons, local fields, phonons or spin–orbit coupling", "program": "dft", "known_error": "In our tests on 54 crystals with direct gaps over 1.2 eV, it missed the refractive index measured below the gap by 3% on average, while Abbe numbers were about a quarter too high, and absorption near the edge was often only half the measured."}, "notes": ["If p, d or f levels of At form a band edge, spin–orbit coupling mixes them, which can shrink the spread between polarisations.", "The onsets share the error of HSE06's gap. We have no test against measurement on compounds of Po or At, and in our tests on 56 of Tl, Pb or Bi, HSE06 without spin–orbit coupling missed the measured gap by 0.5 eV on average, and was usually too wide.", "The remaining notes are on the crystal's structure and ground state.", "Nearly all the compounds of At from which the hull is built are copies of like elements' compounds, so a missing competing phase is likelier than usual.", "Spin–orbit coupling, left out unless a result names it, is strong in At. In our r²SCAN tests it raised four astatides' formation energies by 0.2 eV per At atom, lowered KAtF₄'s by as much, and narrowed the astatides' gaps by up to 0.9 eV.", "The gap in r²SCAN is typically 20 to 30% too narrow, by our tests.", "With spin–orbit coupling a gap in r²SCAN is usually too narrow, so it needn't be nearer the real one than the gap without."], "caution": "Some of these results are doubtful; see the notes after them.", "values": {"refractive_index_at_long_wavelengths": 2.0, "electronic_permittivity": 3.98, "refractive_index_at_589_nm": 2.07, "refractive_index_at_589_nm_by_polarisation": {"along c": 2.05, "along b": 2.08, "perpendicular to the bc plane": 2.08}, "birefringence_at_long_wavelengths": 0.034, "birefringence_at_589_nm": 0.027, "abbe_number": 18, "onset_of_direct_absorption_at_1_per_μm_eV": 3.68, "onset_above_band_gap_eV": 0.14, "onset_of_direct_absorption_at_10_per_μm_eV": 4.59, "direct_absorption_at_589_nm_per_μm": 0, "efficiency_of_an_ideal_solar_cell_0.5_μm_thick_by_direct_absorption_percent": 0.6}, "structure": {"cell": {"a": 11.407, "b": 7.793, "c": 8.778, "beta": 112.58}, "sites": [["Ba", "4e", 0, 0.0939, 0.25], ["O", "8f", 0.0058, 0.2111, 0.9435], ["H", "8f", 0.0792, 0.2828, 0.9559], ["H", "8f", 0.0668, 0.2839, 0.618], ["At", "8f", 0.2084, 0.4816, 0.3484]], "relaxed_in": "r²SCAN", "starting_structure": "a guess, made by putting other elements into another crystal's structure, with its cell estimated from like compounds, by learned potentials and a fit to DFT's volumes"}, "ground_state": {"method": "r²SCAN", "program": "dft", "energy_above_hull_meV_per_atom": 0, "magnetic_order": "none"}, "notes_on_the_results": {"notes": ["Every transition is moved up by 0.27 eV, which makes the least direct gap 3.58 eV, as in HSE06. The band gap in HSE06 is 3.53 eV, and without phonons nothing is absorbed between the two.", "The transition across r²SCAN's least direct gap, at Γ, is allowed: its Kane energy 2|p|²/m is 3.69 eV, as a mean over polarisations.", "Some polarisation reaches 1 per μm at 3.59 eV, and at 4.30 eV all of them do, a spread of 0.71 eV. The first polarisation lies along c and the last perpendicular to the bc plane, 89° apart.", "Up to 11 eV, the mean ε₂, smoothed by 0.1 eV, has a peak of 8.1 at 5.6 eV.", "Spin–orbit coupling, which is left out, narrows the least direct gap by 0.81 eV, and may move the onsets by as much. A solar cell's efficiency could be far from this one."]}, "run_times": {"this_property": ["HSE06 single point with band energies (18 atoms, 18 k-points, bands at 2 k-points): 29 s on 16 vCPUs (Intel Xeon).", "r²SCAN single point with independent-particle optics, 2 runs (18 atoms, 48 k-points): 49 s (1 k-point for the optics, 43 empty bands) and 14 min (80 empty bands, k·p interpolation between the k-points) on 4 vCPUs (Intel Xeon).", "Together these used 66 vCPU-minutes."]}}